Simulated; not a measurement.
{"material": "amorphous Si₄₅Al₂₃Zn₂₁Ba₁₁ oxide", "family": "silicate glasses and oxynitrides", "design": {"base": "Si", "second": "Al", "second_percent": 23, "third": "Zn", "third_percent": 21, "fourth": "Ba", "fourth_percent": 11, "nitrogen": 0}, "nominal_atomic_percent": {"Al": 8.97, "Ba": 4.29, "O": 61.01, "Si": 17.54, "Zn": 8.19}, "method": "One cell of this glass, which learned potentials quenched from the melt and DFT then relaxed. One cell's values scatter about the glass's. Springs kept the hot anions from pairing. So fast a quench leaves more disorder than a real glass has, and the composition may really crystallise or unmix. VASP then calculated the cells in r²SCAN+rVV10 at one k-point, without spin. A cell counts as relaxed if no force is over 0.15 eV/Å. A learned potential proposes how the ions follow a strain or a field, and directions in which it slides are pinned. That can leave one cell's modulus a fifth too high. The moduli are Voigt's averages, an upper bound. Neighbours are counted within 1.32 times the cation's usual distance to its three nearest anions, and their means are over the cations. The mean bond length averages each kind of bond's median. The formation energy is from the elements' crystals and molecules, whose runs had their own cutoff and k-meshes, with no correction. The electrons' responses are plain r²SCAN's. The spectrum is of independent electrons on a finer mesh, with the empty bands raised by HSE06's shift. Tauc's line is fitted where α is 30,000 to 200,000 per cm, and no gap is given where it ends well below the cells' lowest transitions. The index is at 633 nm, from ε∞ in a finite field, with that spectrum's dispersion.", "check_against_measurements": {"summary": "Against measurements on dense films and bulk glasses of oxides and oxynitrides, this method's mean error, and its root-mean-square error in a change, were: density 1% low and 5% (45 cases); Young's modulus 18% low and 21% (29 cases); index 1% high and 3% (34 cases); dielectric constant κ 3% low and 37% (76 cases); Tauc gap 13% low and 23% (31 cases, and 1 with no value). Over amorphous materials of all sorts, they were 1% high and 2% for 50 bond lengths, and 1% high and 13% for 53 coordination numbers. No formation energy or thermal conductivity was compared.", "properties": {"density": {"bar": "met", "least_change_taken_as_resolved": "12%"}, "Young's modulus": {"bar": "missed, with an error in a change of 21% (23% among films), against a bar of 11% and 64% for predicting no change", "least_change_taken_as_resolved": "26%"}, "refractive index": {"bar": "missed, with an error in a change of 4.1% among films, against a bar of 3.5% and 19% for predicting no change", "least_change_taken_as_resolved": "7%"}, "dielectric constant κ": {"bar": "missed, with an error in a change of 37% (45% among films), against a bar of 15% and 90% for predicting no change", "least_change_taken_as_resolved": "57%"}, "Tauc gap": {"bar": "missed, with an error in a change of 23%, against a bar of 9% and 39% for predicting no change", "least_change_taken_as_resolved": "26%"}, "mean bond length": {"bar": "missed, with an error in a change of 2.7% among films, against a bar of 2% and 22% for predicting no change", "least_change_taken_as_resolved": "4%"}, "mean coordination number": {"bar": "missed, with an error in a change of 13% (15% among films), against a bar of 10% and 69% for predicting no change", "least_change_taken_as_resolved": "17%"}}}, "atoms_in_the_cell": {"Al": 10, "Ba": 4, "O": 61, "Si": 17, "Zn": 8}, "density_g_per_cm3": 3.214, "youngs_modulus_gpa": 63.937, "mean_coordination": 4.487, "mean_bond_length_angstrom": 1.972, "formation_energy_ev_per_atom": -2.873, "bulk_modulus_gpa": 50.449, "shear_modulus_gpa": 24.805, "failures": [], "structure_from_the_learned_potential": {"cubic_cell_side_angstrom": 11.349, "positions_angstrom": {"Al": [[1.273, 4.309, 0.02], [6.755, 11.062, 1.807], [5.875, 1.173, 10.555], [8.823, 6.17, 3.561], [8.65, 1.503, 7.127], [10.272, 5.052, 9.652], [2.622, 5.054, 6.246], [9.344, 11.231, 5.259], [3.627, 5.978, 0.558], [0.061, 8.334, 2.97]], "Ba": [[1.461, 3.375, 3.478], [7.869, 9.238, 7.868], [0.465, 9.251, 10.75], [6.091, 4.514, 8.436]], "O": [[3.798, 1.784, 4.259], [3.155, 5.865, 2.22], [10.336, 6.006, 4.371], [5.635, 0.358, 8.984], [9.21, 11.212, 7.034], [8.723, 4.291, 10.113], [0.983, 5.557, 5.981], [2.249, 2.06, 8.883], [5.922, 7.609, 6.934], [10.712, 0.254, 1.441], [0.85, 9.761, 2.414], [7.137, 2.301, 10.213], [3.33, 4.952, 4.632], [5.944, 11.131, 0.236], [3.081, 10.001, 5.249], [2.211, 3.193, 6.322], [6.274, 2.77, 4.08], [2.893, 10.8, 10.051], [9.109, 5.995, 1.79], [6.936, 1.822, 7.245], [6.748, 6.432, 10.266], [10.188, 6.272, 10.927], [1.417, 0.855, 3.101], [0.147, 7.356, 1.538], [4.976, 11.337, 6.537], [10.053, 8.533, 8.894], [2.394, 3.184, 0.712], [7.63, 7.413, 4.07], [0.159, 4.727, 1.32], [9.669, 1.971, 11.142], [4.671, 2.713, 1.981], [2.163, 5.765, 10.926], [9.697, 8.436, 3.22], [10.805, 7.692, 6.478], [10.616, 11.08, 4.11], [5.674, 0.425, 2.976], [8.023, 4.605, 3.915], [0.23, 3.897, 9.969], [6.19, 5.012, 5.768], [9.346, 2.277, 8.602], [10.195, 5.913, 8.199], [5.564, 5.212, 3.226], [4.51, 7.426, 0.165], [4.455, 2.094, 10.765], [3.299, 6.826, 6.611], [0.98, 7.686, 4.363], [7.37, 9.521, 2.366], [4.45, 6.879, 8.977], [1.039, 7.415, 8.726], [9.939, 2.553, 2.45], [3.162, 4.58, 8.055], [2.477, 11.316, 7.466], [5.928, 8.899, 9.767], [4.592, 4.591, 0.098], [9.025, 1.699, 5.393], [3.899, 9.151, 7.63], [0.536, 0.28, 9.403], [8.086, 0.851, 1.612], [8.199, 9.938, 4.878], [4.498, 2.401, 7.622], [4.397, 7.348, 4.104]], "Si": [[6.442, 4.371, 4.319], [4.078, 5.851, 3.523], [5.086, 1.869, 3.316], [3.615, 10.452, 6.716], [4.031, 3.133, 0.548], [8.66, 2.661, 10.058], [2.954, 2.954, 7.71], [10.648, 6.069, 1.136], [5.483, 7.449, 10.246], [4.419, 7.62, 7.486], [8.203, 8.942, 3.602], [2.102, 0.388, 9.013], [5.527, 1.13, 7.561], [10.876, 7.402, 8.109], [0.065, 6.687, 5.353], [9.555, 1.415, 1.386], [0.203, 11.194, 2.809]], "Zn": [[2.351, 6.11, 9.043], [2.845, 0.191, 4.128], [11.281, 2.036, 9.528], [4.683, 10.237, 10.245], [6.063, 6.971, 5.145], [2.811, 8.069, 4.935], [8.144, 5.969, 0.041], [8.767, 2.781, 3.887]]}}, "structure_relaxed_by_dft": {"cubic_cell_side_angstrom": 11.303, "positions_angstrom": {"Al": [[1.276, 4.269, 0.022], [6.723, 11.019, 1.812], [5.84, 1.176, 10.5], [8.798, 6.149, 3.539], [8.632, 1.526, 7.094], [10.249, 5.041, 9.611], [2.604, 5.027, 6.236], [9.325, 11.197, 5.251], [3.598, 5.962, 0.559], [0.09, 8.3, 2.973]], "Ba": [[1.361, 3.399, 3.505], [7.826, 9.222, 7.837], [0.452, 9.198, 10.72], [6.028, 4.489, 8.414]], "O": [[3.778, 1.839, 4.211], [3.105, 5.839, 2.211], [10.311, 5.949, 4.348], [5.621, 0.344, 8.937], [9.196, 11.189, 7.023], [8.698, 4.298, 10.1], [0.965, 5.542, 6.019], [2.209, 2.046, 8.862], [5.917, 7.562, 6.923], [10.668, 0.238, 1.431], [0.882, 9.723, 2.416], [7.106, 2.3, 10.185], [3.29, 4.934, 4.622], [5.902, 11.107, 0.249], [3.068, 9.969, 5.201], [2.172, 3.167, 6.297], [6.292, 2.735, 4.036], [2.864, 10.737, 10.021], [9.081, 5.975, 1.77], [6.917, 1.837, 7.216], [6.712, 6.396, 10.236], [10.193, 6.269, 10.872], [1.43, 0.883, 3.06], [0.183, 7.311, 1.558], [4.974, 11.292, 6.476], [9.986, 8.498, 8.885], [2.401, 3.16, 0.732], [7.605, 7.387, 4.052], [0.155, 4.681, 1.311], [9.628, 1.961, 11.104], [4.752, 2.641, 1.899], [2.142, 5.737, 10.879], [9.679, 8.392, 3.219], [10.723, 7.685, 6.443], [10.595, 11.044, 4.1], [5.634, 0.372, 3.006], [7.984, 4.602, 3.892], [0.235, 3.872, 9.927], [6.133, 4.968, 5.744], [9.319, 2.301, 8.571], [10.15, 5.886, 8.149], [5.511, 5.158, 3.191], [4.474, 7.417, 0.183], [4.416, 2.108, 10.644], [3.29, 6.79, 6.594], [0.986, 7.642, 4.365], [7.37, 9.483, 2.336], [4.42, 6.858, 8.958], [1.032, 7.405, 8.671], [9.923, 2.555, 2.449], [3.148, 4.552, 8.026], [2.481, 11.285, 7.432], [5.913, 8.871, 9.738], [4.576, 4.586, 0.099], [8.993, 1.701, 5.361], [3.89, 9.118, 7.59], [0.503, 0.245, 9.351], [8.049, 0.866, 1.641], [8.176, 9.907, 4.869], [4.462, 2.371, 7.578], [4.384, 7.316, 4.083]], "Si": [[6.409, 4.344, 4.291], [4.04, 5.822, 3.507], [5.084, 1.849, 3.287], [3.606, 10.415, 6.668], [4.031, 3.112, 0.524], [8.626, 2.671, 10.028], [2.921, 2.925, 7.681], [10.627, 6.042, 1.129], [5.457, 7.423, 10.221], [4.409, 7.586, 7.466], [8.184, 8.911, 3.591], [2.075, 0.371, 8.979], [5.514, 1.122, 7.516], [10.813, 7.387, 8.073], [0.055, 6.655, 5.35], [9.525, 1.414, 1.39], [0.227, 11.158, 2.795]], "Zn": [[2.336, 6.095, 8.998], [2.871, 0.208, 4.072], [11.229, 2.015, 9.475], [4.652, 10.19, 10.225], [6.049, 6.943, 5.129], [2.805, 8.035, 4.928], [8.111, 5.936, 0.046], [8.678, 2.753, 3.842]]}}, "run_times": ["melt and quench on the learned potential PET-MAD-S 1.6 (with VASP's single points, to correct its pressure), 6 runs (97 to 103 atoms): 3,583 to 6,607 s each on 4 vCPUs (AMD EPYC, Intel Xeon).", "r²SCAN+rVV10 relaxation in VASP, 6 runs (97 to 103 atoms): 527 to 1,697 s each on 16 vCPUs (AMD EPYC, Intel Xeon).", "r²SCAN response to a field in VASP, 4 runs (97 to 103 atoms): 753 to 1,812 s each on 16 vCPUs (AMD EPYC, Intel Xeon).", "r²SCAN+rVV10 force constants in VASP, 4 runs (97 to 103 atoms): 1,330 to 2,499 s each on 16 vCPUs (AMD EPYC).", "r²SCAN+rVV10 elastic constants in VASP, 6 runs (97 to 103 atoms): 1,496 to 2,224 s each on 16 vCPUs (AMD EPYC, Intel Xeon).", "HSE06 levels in VASP, 4 runs (97 to 103 atoms): 154 to 306 s each on 16 vCPUs (AMD EPYC, Intel Xeon).", "r²SCAN optical spectrum in VASP, 4 runs (97 to 103 atoms): 611 to 901 s each on 16 vCPUs (AMD EPYC, Intel Xeon).", "r²SCAN response to a field in VASP (again, by damped steps, as the Born charges had missed their sum rule) (100 atoms): 1,555 s on 16 vCPUs (Intel Xeon)."]}